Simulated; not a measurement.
{"formula": "Hf2VPt", "space_group": "P4/mmm", "property": "electric field gradients and quadrupole couplings", "method": {"name": "r²SCAN", "program": "dft", "known_error": "These runs use the DFT code's usual PAW data, as the ground state did."}, "notes": ["The gradients are for atoms at rest. Vzz is the tensor's principal value of largest size. A coupling is the size of eQVzz/h, for the isotope's tabulated quadrupole moment Q (Stone, IAEA, INDC(NDS)-0833, 2021).", "Spin–orbit coupling is left out, which can move the gradients at and beside Hf and Pt. In our tests it moved some heavy elements' by next to nothing, and Bi's in Bi₂Se₃ by over half.", "We haven't compared a gradient at Pt with measurement, so the known error doesn't cover it.", "The gradients are those of the magnetic state, whose order, uneven filling of the orbitals or slight distortion can give a site a gradient or an asymmetry that the structure's symmetry forbids. Where it makes a site's atoms differ, the largest is given. An NQR line leaves out the hyperfine field of that order, which would split it.", "The remaining notes are on the crystal's structure and ground state.", "r²SCAN can give a metal moments that are too large, or that the real one lacks, and can choose the wrong order."], "caution": "Some of these results are doubtful; see the notes after them.", "structure": {"cell": {"a": 3.37, "c": 6.365}, "sites": [["Hf", "2g", 0, 0, 0.248], ["V", "1c", 0.5, 0.5, 0], ["Pt", "1d", 0.5, 0.5, 0.5]], "relaxed_in": "r²SCAN", "starting_structure": "a calculated one from the Alexandria database"}, "values": {"sites": {"Hf": {"Vzz_1e21_V_per_m2": 1.26, "asymmetry": 0.0, "isotope": "177Hf", "quadrupole_coupling_size_MHz": 103, "highest_NQR_line_MHz": 22.1}, "V": {"Vzz_1e21_V_per_m2": 3.39, "asymmetry": 0.0, "isotope": "51V", "quadrupole_coupling_size_MHz": 4.26, "highest_NQR_line_MHz": 0.913}, "Pt": {"Vzz_1e21_V_per_m2": -31.2, "asymmetry": 0.0, "Vzz_axis": "along c (towards a neighbouring V)"}}}, "ground_state": {"method": "r²SCAN", "program": "dft", "energy_above_hull_meV_per_atom": 59, "magnetic_order": "ferromagnetic"}, "notes_on_the_results": {"notes": ["By Löwdin's projections in the DFT code, Pt's d orbitals hold 8.90 electrons, and dxy + dx²−y² − (dxz + dyz)/2 − dz² is +0.06, with z along the axis of Vzz. These counts move charge from anions to cations, so they compare only between sites with like neighbours, and to about 0.03 electron. A positive imbalance makes Vzz more positive, but uneven p orbitals, which aren't counted, often outweigh it.", "The gradient at Pt is what is left of large parts that cancel.", "At Hf and V, a coarser mesh of k-points may change the gradient by up to a quarter, or by 0.04 × 10²¹ V/m² where it is small."]}, "run_times": {"this_property": ["r²SCAN single point with electric field gradients (4 atoms, 13,824 k-points, spin-polarised): 8.2 min on 16 vCPUs (Intel Xeon).", "r²SCAN single point with electric field gradients on a coarser k-mesh as a check (4 atoms, 5,202 k-points, spin-polarised): 2.1 min on 4 vCPUs (Intel Xeon).", "r²SCAN single point (4 atoms, 3,200 k-points, spin-polarised): 2.3 min on 4 vCPUs (Intel Xeon).", "Together these used 2.5 vCPU-hours."]}}